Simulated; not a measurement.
{"material": "TaN on Si(001)", "family": "metallic compounds on silicon and germanium", "design": {"semiconductor": "Si", "face": "(001)", "contact": "TaN"}, "name": "TaN on Si(001)", "semiconductor": "Si", "semiconductor_face": "(001)", "contact": "TaN", "contact_structure": "rock salt", "contact_space_group": "Fm-3m", "spin": "none, so any magnetic order is left out", "terminating_element": null, "segregated_element": null, "method": "Periodic cells of alternating semiconductor and contact, each with two interfaces and its own orientation of the contact, which takes the strain. The learned potential PET-MAD chose each cell's endings and arrangement. Our DFT code then relaxed all but the semiconductor's middle in r²SCAN (PAW, 480 eV). A barrier joins r²SCAN's Fermi level to the bulk's HSE06 band edges through the electrostatic potential in that middle, with spin–orbit coupling in the valence edge. It and the interface energy are means of the cell's two interfaces. The interface energy is against the bulk semiconductor and a bulk supercell of the strained contact that is free to distort, at the chemical potentials given, which are in the middle of any range that is left free, and against the pure element for any added atoms. That supercell has the area in which the cell was searched, and is at least 8 Å thick. The interface energy with no reservoir has each cell at the potentials that favour it least, of those that the two crystals allow. A relaxation has settled once its forces are under 0.12 eV/Å and the next step promises under 0.03 eV, or once they are under 0.35 eV/Å and two steps have gained under 0.03 eV.", "check_against_measurements": {"summary": "This method failed its comparison with measurements on such contacts. Against published barriers of 12 compound contacts on Si and Ge, half of them sputtered nitrides and most with one reading, it was 0.30 eV off (root mean square). The difference between two contacts was 0.36 eV off, which is worse than the 0.26 eV of predicting none, and had the right sign in only 7 of 18 pairs that differ by 0.2 eV or more. Three of the nitrides, including the worst miss, had an amorphous layer at the interface, which the calculation lacks, but it fails without them too. SiGe and interface energies are unchecked. So these values are this method's, and aren't known to be a real contact's.", "properties": {}}, "notes": ["every interface is clean and at 0 K; the search lets the outer 3 to 4 Å of each crystal mix, which for a reactive metal can take up most or all of the contact, as that may be only 11 Å thick", "the search is short and can miss the lowest arrangement, and the barriers have no image lowering or band bending", "the k-mesh is shifted to leave out the zone's centre, so states at a band's very edge aren't sampled; a negative barrier means that the Fermi level lies in the band, and its size is rough", "VASP supplied the band edges' small steps from the k-mesh to the true extrema, and the spin–orbit shift"], "caution": "Some of these results are doubtful; see the notes after them.", "electron_barrier_eV": 0.64, "hole_barrier_eV": 0.48, "hse06_band_gap_eV": 1.12, "interface_energy_J_per_m2": 0.22, "interface_energy_with_no_reservoir_J_per_m2": 1.26, "values_are": "means over the cells", "cells_without_a_result": 0, "barrier_standard_error_eV": 0.14, "barrier_standard_error_is": "from the 0.14 eV by which such a contact's cells usually scatter", "chemical_potentials_against_the_elements_eV": {"Si": 0.0, "Ta": -0.96, "N": -0.96}, "cells": [{"contact_face": "(111)", "contact_strains_percent": [1.0, -2.8], "area_angstrom2": 74.0, "formula": "N55Si90Ta45", "electron_barrier_eV": 0.64, "hole_barrier_eV": 0.48, "interface_energy_J_per_m2": 0.22, "k_mesh": [6, 2, 1], "largest_force_eV_per_angstrom": 0.068, "relaxation_settled": true, "thickest_mixed_layer_angstrom": 1.6, "contact_atoms": 100, "contact_atoms_over_3.6_angstrom_from_the_semiconductors": 64, "structure_from_the_learned_potential": {"lattice_angstrom": [[3.846, 3.846, 0.0], [-11.539, 7.693, 0.0], [-4.467, 3.805, 38.947]], "species": ["N", "N", "N", "N", "N", "N", "N", "N", "N", "Ta", "Ta", "Ta", "Ta", "Ta", "Ta", "Ta", "Ta", "Ta", "N", "N", "N", "N", "N", "N", "N", "N", "N", "Si", "Si", "Si", "Si", "Si", "N", "Si", "Si", "Si", "Si", "Si", "Si", "Si", "Si", "Si", "Si", "Si", "Si", "Si", "Si", "Si", "Si", "Si", "Si", "Si", "Si", "Si", "Si", "Si", "Si", "Si", "Si", "Si", "Si", "Si", "Si", "Si", "Si", "Si", "Si", "Si", "Si", "Si", "Si", "Si", "Si", "Si", "Si", "Si", "Si", "Si", "Si", "Si", "Si", "Si", "Si", "Si", "Si", "Si", "Si", "Si", "Si", "Si", "Si", "Si", "Si", "Si", "Si", "Si", "Si", "Si", "Si", "Si", "Si", "Si", "Si", "Si", "Si", "Si", "Si", "Si", "Si", "Si", "Si", "Si", "Si", "Si", "Si", "Si", "Si", "Si", "N", "N", "N", "N", "N", "N", "N", "N", "N", "Ta", "Ta", "Ta", "Ta", "Ta", "Ta", "Ta", "Ta", "Ta", "N", "N", "N", "N", "N", "N", "N", "N", "N", "Ta", "Ta", "Ta", "Ta", "Ta", "Ta", "Ta", "Ta", "Ta", "N", "N", "N", "N", "N", "N", "N", "N", "N", "Ta", "Ta", "Ta", "Ta", "Ta", "Ta", "Ta", "Ta", "Ta", "N", "N", "N", "N", "N", "N", "N", "N", "N", "Ta", "Ta", "Ta", "Ta", "Ta", "Ta", "Ta", "Ta", "Ta"], "cartesian_positions_angstrom": [[3.356, 3.672, -17.205], [-5.941, 9.168, -17.187], [0.264, 2.64, -16.975], [-9.205, 8.153, -17.06], [-4.773, 3.955, -17.078], [-7.044, 6.079, -16.977], [-3.822, 7.14, -17.038], [-2.524, 1.947, -17.044], [-1.874, 4.831, -17.022], [-7.312, 7.868, -15.881], [2.061, 2.374, -15.858], [-5.192, 5.792, -15.869], [-6.734, 10.602, -15.792], [-0.02, 4.446, -15.774], [-0.908, 1.301, -15.679], [-3.116, 3.567, -15.66], [-4.52, 8.709, -15.605], [-2.246, 6.538, -15.63], [-3.496, 5.304, -14.768], [-0.503, 6.166, -14.742], [0.852, 0.922, -14.684], [-8.741, 6.657, -14.667], [-1.392, 3.165, -14.611], [-6.424, 4.452, -14.612], [-8.049, 9.3, -14.499], [-5.7, 7.397, -14.504], [1.669, 4.035, -14.48], [-9.222, 8.154, -13.854], [-1.733, 3.031, -12.87], [-6.007, 4.61, -12.884], [2.026, 4.417, -12.784], [-5.935, 7.047, -12.792], [-9.534, 7.881, -12.21], [-3.864, 3.841, -11.825], [-11.226, 7.773, -11.571], [-3.985, 7.694, -11.564], [0.089, 3.816, -11.538], [-7.912, 7.677, -11.461], [-3.791, 5.709, -10.31], [-0.081, 5.822, -10.309], [-7.632, 9.662, -10.212], [0.086, 1.938, -10.134], [-7.79, 5.733, -10.136], [-1.954, 1.946, -8.916], [-5.749, 5.74, -8.915], [-1.934, 5.768, -8.869], [-9.544, 9.655, -8.804], [-5.799, 9.609, -8.751], [-1.925, 3.845, -7.51], [-1.928, 7.691, -7.507], [1.923, 3.897, -7.488], [-5.769, 7.643, -7.483], [-9.601, 7.717, -7.45], [3.844, 3.865, -6.118], [-3.842, 7.689, -6.127], [-7.68, 7.681, -6.108], [-0.006, 3.847, -6.13], [-3.847, 3.845, -6.136], [0.0, 1.923, -4.76], [-7.693, 5.77, -4.76], [-7.693, 9.616, -4.76], [0.0, 5.77, -4.76], [-3.846, 5.77, -4.76], [-5.77, 9.616, -3.4], [-1.923, 5.77, -3.4], [-5.77, 5.77, -3.4], [1.923, 1.923, -3.4], [-1.923, 1.923, -3.4], [-9.616, 7.693, -2.04], [-1.923, 7.693, -2.04], [-5.77, 7.693, -2.04], [1.923, 3.846, -2.04], [-1.923, 3.846, -2.04], [-3.846, 7.693, -0.68], [0.0, 3.846, -0.68], [-3.846, 3.846, -0.68], [-7.693, 7.693, -0.68], [3.846, 3.846, -0.68], [-7.693, 5.77, 0.68], [0.0, 5.77, 0.68], [-3.846, 5.77, 0.68], [-7.693, 9.616, 0.68], [0.0, 1.923, 0.68], [-1.923, 5.77, 2.04], [1.923, 1.923, 2.04], [-1.923, 1.923, 2.04], [-5.77, 5.77, 2.04], [-5.77, 9.616, 2.04], [-1.923, 7.693, 3.4], [1.923, 3.846, 3.4], [-1.923, 3.846, 3.4], [-5.77, 7.693, 3.4], [-9.616, 7.693, 3.4], [0.0, 3.846, 4.76], [-7.693, 7.693, 4.76], [3.846, 3.846, 4.76], [-3.846, 3.846, 4.76], [-3.846, 7.693, 4.76], [-0.001, 5.765, 6.167], [-7.728, 9.624, 6.097], [0.036, 1.913, 6.094], [-3.85, 5.77, 6.088], [-7.695, 5.772, 6.174], [-1.834, 1.849, 7.472], [-5.863, 9.691, 7.484], [-9.616, 9.607, 7.501], [-1.999, 5.805, 7.509], [-5.696, 5.733, 7.52], [-1.917, 3.808, 8.755], [-5.787, 7.731, 8.77], [1.962, 3.78, 8.909], [-9.665, 7.755, 8.939], [-1.919, 7.683, 9.002], [-3.952, 8.488, 10.041], [-3.725, 3.034, 10.05], [-0.036, 4.444, 10.001], [-7.669, 7.082, 10.034], [3.83, 3.851, 10.427], [-6.842, 10.53, 11.686], [-0.933, 0.988, 11.685], [-3.265, 3.204, 11.757], [-4.417, 8.31, 11.733], [-0.188, 4.061, 11.716], [-7.536, 7.44, 11.748], [-5.364, 5.354, 11.917], [1.922, 1.89, 11.955], [-2.339, 6.195, 11.922], [-3.63, 4.986, 12.726], [-1.426, 2.701, 12.797], [-7.863, 9.176, 12.841], [-2.747, 7.903, 12.991], [1.513, 3.602, 12.848], [-8.91, 6.166, 12.917], [-5.721, 7.117, 12.844], [-10.866, 8.35, 13.079], [-0.648, 5.755, 13.01], [-7.063, 5.879, 14.094], [-2.014, 4.395, 14.187], [0.204, 2.465, 14.223], [-4.118, 6.537, 14.24], [-8.439, 10.782, 14.27], [-4.804, 3.724, 14.167], [-9.049, 7.918, 14.217], [-6.251, 8.664, 14.314], [1.208, 5.373, 14.137], [-4.394, 8.373, 15.393], [-5.475, 5.271, 15.492], [-6.598, 10.506, 15.369], [-7.517, 7.334, 15.574], [-0.986, 1.068, 15.442], [-9.752, 9.475, 15.501], [-3.257, 3.099, 15.484], [-0.174, 4.224, 15.363], [-2.275, 6.246, 15.384], [-2.841, 7.783, 16.885], [-3.591, 4.959, 16.606], [-8.924, 6.048, 16.824], [-5.636, 7.094, 16.704], [-10.946, 8.188, 16.919], [-7.9, 9.208, 16.612], [-1.427, 2.9, 16.595], [1.485, 3.576, 16.784], [-0.749, 5.701, 16.871], [-6.364, 8.623, 18.104], [-7.048, 5.818, 17.958], [-8.33, 10.673, 18.131], [-9.071, 7.867, 18.014], [1.12, 5.432, 17.958], [0.017, 2.287, 18.073], [-4.811, 3.666, 18.003], [-2.037, 4.362, 18.091], [-4.123, 6.46, 18.129], [-4.486, 8.315, 19.168], [-5.539, 5.198, 19.393], [-6.559, 10.454, 19.372], [-7.568, 7.31, 19.511], [-1.159, 0.859, 19.344], [-9.752, 9.535, 19.221], [-3.313, 3.074, 19.475], [-0.137, 4.128, 19.231], [-2.263, 6.219, 19.268], [-8.041, 9.161, 20.609], [-8.801, 5.946, 20.712], [1.422, 3.438, 20.702], [-10.903, 8.376, 20.624], [-0.744, 5.616, 20.712], [-1.432, 2.733, 20.508], [-2.961, 7.777, 20.688], [-3.66, 4.948, 20.534], [-5.713, 7.027, 20.592]]}, "structure_relaxed_in_r2scan": {"lattice_angstrom": [[3.846, 3.846, 0.0], [-11.539, 7.693, 0.0], [-4.539, 3.755, 38.868]], "species": ["N", "N", "N", "N", "N", "N", "N", "N", "N", "Ta", "Ta", "Ta", "Ta", "Ta", "Ta", "Ta", "Ta", "Ta", "N", "N", "N", "N", "N", "N", "N", "N", "N", "Si", "Si", "Si", "Si", "Si", "N", "Si", "Si", "Si", "Si", "Si", "Si", "Si", "Si", "Si", "Si", "Si", "Si", "Si", "Si", "Si", "Si", "Si", "Si", "Si", "Si", "Si", "Si", "Si", "Si", "Si", "Si", "Si", "Si", "Si", "Si", "Si", "Si", "Si", "Si", "Si", "Si", "Si", "Si", "Si", "Si", "Si", "Si", "Si", "Si", "Si", "Si", "Si", "Si", "Si", "Si", "Si", "Si", "Si", "Si", "Si", "Si", "Si", "Si", "Si", "Si", "Si", "Si", "Si", "Si", "Si", "Si", "Si", "Si", "Si", "Si", "Si", "Si", "Si", "Si", "Si", "Si", "Si", "Si", "Si", "Si", "Si", "Si", "Si", "Si", "Si", "N", "N", "N", "N", "N", "N", "N", "N", "N", "Ta", "Ta", "Ta", "Ta", "Ta", "Ta", "Ta", "Ta", "Ta", "N", "N", "N", "N", "N", "N", "N", "N", "N", "Ta", "Ta", "Ta", "Ta", "Ta", "Ta", "Ta", "Ta", "Ta", "N", "N", "N", "N", "N", "N", "N", "N", "N", "Ta", "Ta", "Ta", "Ta", "Ta", "Ta", "Ta", "Ta", "Ta", "N", "N", "N", "N", "N", "N", "N", "N", "N", "Ta", "Ta", "Ta", "Ta", "Ta", "Ta", "Ta", "Ta", "Ta"], "cartesian_positions_angstrom": [[3.44, 3.692, -17.168], [-5.902, 9.214, -17.139], [0.198, 2.62, -16.934], [-9.163, 8.207, -17.07], [-4.806, 3.902, -17.038], [-7.039, 6.092, -16.956], [-3.822, 7.193, -16.92], [-2.536, 1.92, -16.999], [-1.936, 4.843, -16.931], [-7.294, 7.902, -15.886], [2.048, 2.416, -15.865], [-5.208, 5.741, -15.89], [-6.733, 10.59, -15.722], [-0.125, 4.435, -15.773], [-0.871, 1.239, -15.633], [-3.101, 3.565, -15.628], [-4.578, 8.748, -15.534], [-2.286, 6.534, -15.563], [-3.531, 5.288, -14.7], [-0.521, 6.165, -14.712], [0.857, 0.941, -14.641], [-8.718, 6.694, -14.625], [-1.406, 3.126, -14.576], [-6.47, 4.458, -14.579], [-8.048, 9.332, -14.49], [-5.694, 7.41, -14.499], [1.625, 4.049, -14.493], [-9.206, 8.188, -13.82], [-1.759, 3.002, -12.827], [-6.011, 4.622, -12.855], [1.997, 4.405, -12.777], [-5.949, 7.04, -12.772], [-9.529, 7.896, -12.184], [-3.88, 3.828, -11.823], [-11.234, 7.763, -11.556], [-3.988, 7.69, -11.544], [0.069, 3.804, -11.515], [-7.911, 7.676, -11.419], [-3.792, 5.697, -10.3], [-0.087, 5.816, -10.293], [-7.626, 9.662, -10.198], [0.072, 1.922, -10.124], [-7.787, 5.726, -10.119], [-1.964, 1.938, -8.912], [-5.745, 5.737, -8.914], [-1.938, 5.764, -8.854], [-9.55, 9.649, -8.801], [-5.797, 9.61, -8.735], [-1.927, 3.838, -7.505], [-1.929, 7.691, -7.503], [1.919, 3.89, -7.485], [-5.769, 7.639, -7.479], [-9.599, 7.719, -7.442], [3.842, 3.866, -6.117], [-3.843, 7.69, -6.124], [-7.679, 7.68, -6.103], [-0.007, 3.845, -6.128], [-3.85, 3.844, -6.134], [0.0, 1.923, -4.76], [-7.693, 5.77, -4.76], [-7.693, 9.616, -4.76], [0.0, 5.77, -4.76], [-3.846, 5.77, -4.76], [-5.77, 9.616, -3.4], [-1.923, 5.77, -3.4], [-5.77, 5.77, -3.4], [1.923, 1.923, -3.4], [-1.923, 1.923, -3.4], [-9.616, 7.693, -2.04], [-1.923, 7.693, -2.04], [-5.77, 7.693, -2.04], [1.923, 3.846, -2.04], [-1.923, 3.846, -2.04], [-3.846, 7.693, -0.68], [0.0, 3.846, -0.68], [-3.846, 3.846, -0.68], [-7.693, 7.693, -0.68], [3.846, 3.846, -0.68], [-7.693, 5.77, 0.68], [0.0, 5.77, 0.68], [-3.846, 5.77, 0.68], [-7.693, 9.616, 0.68], [0.0, 1.923, 0.68], [-1.923, 5.77, 2.04], [1.923, 1.923, 2.04], [-1.923, 1.923, 2.04], [-5.77, 5.77, 2.04], [-5.77, 9.616, 2.04], [-1.923, 7.693, 3.4], [1.923, 3.846, 3.4], [-1.923, 3.846, 3.4], [-5.77, 7.693, 3.4], [-9.616, 7.693, 3.4], [0.0, 3.846, 4.76], [-7.693, 7.693, 4.76], [3.846, 3.846, 4.76], [-3.846, 3.846, 4.76], [-3.846, 7.693, 4.76], [-0.0, 5.766, 6.167], [-7.721, 9.628, 6.09], [0.035, 1.911, 6.088], [-3.843, 5.77, 6.083], [-7.69, 5.775, 6.173], [-1.835, 1.851, 7.46], [-5.856, 9.687, 7.471], [-9.613, 9.614, 7.484], [-1.989, 5.814, 7.506], [-5.691, 5.73, 7.507], [-1.919, 3.808, 8.744], [-5.772, 7.73, 8.755], [1.957, 3.782, 8.9], [-9.655, 7.762, 8.915], [-1.912, 7.692, 9.008], [-3.944, 8.504, 10.019], [-3.722, 3.01, 10.015], [-0.04, 4.432, 10.006], [-7.662, 7.086, 10.0], [3.838, 3.879, 10.397], [-6.841, 10.572, 11.643], [-0.936, 1.003, 11.643], [-3.232, 3.199, 11.723], [-4.407, 8.325, 11.731], [-0.162, 4.075, 11.75], [-7.53, 7.444, 11.723], [-5.358, 5.375, 11.837], [1.921, 1.871, 11.906], [-2.337, 6.237, 11.819], [-3.603, 5.017, 12.587], [-1.438, 2.689, 12.832], [-7.771, 9.202, 12.832], [-2.688, 7.943, 12.973], [1.592, 3.552, 12.752], [-8.957, 6.171, 12.875], [-5.741, 7.176, 12.789], [-10.904, 8.379, 13.079], [-0.676, 5.788, 12.988], [-7.047, 5.886, 14.066], [-2.05, 4.43, 14.117], [0.239, 2.543, 14.163], [-4.104, 6.534, 14.154], [-8.471, 10.761, 14.243], [-4.746, 3.766, 14.044], [-9.047, 7.923, 14.19], [-6.268, 8.583, 14.276], [1.211, 5.361, 14.095], [-4.425, 8.392, 15.358], [-5.418, 5.207, 15.45], [-6.589, 10.421, 15.288], [-7.54, 7.274, 15.586], [-0.93, 1.072, 15.395], [-9.797, 9.486, 15.474], [-3.303, 3.157, 15.435], [-0.204, 4.295, 15.306], [-2.274, 6.278, 15.356], [-2.908, 7.775, 16.837], [-3.564, 4.995, 16.6], [-8.963, 6.023, 16.839], [-5.643, 7.033, 16.623], [-10.988, 8.109, 16.857], [-7.886, 9.143, 16.581], [-1.473, 2.873, 16.489], [1.47, 3.599, 16.701], [-0.768, 5.669, 16.848], [-6.367, 8.523, 18.065], [-7.062, 5.793, 17.892], [-8.424, 10.572, 18.061], [-9.152, 7.885, 17.993], [1.108, 5.396, 17.91], [-0.024, 2.27, 18.0], [-4.862, 3.641, 17.932], [-2.041, 4.291, 18.027], [-4.157, 6.435, 18.126], [-4.472, 8.278, 19.152], [-5.594, 5.161, 19.371], [-6.672, 10.373, 19.307], [-7.707, 7.257, 19.464], [-1.212, 0.816, 19.276], [-9.832, 9.491, 19.249], [-3.346, 3.077, 19.409], [-0.178, 4.09, 19.237], [-2.269, 6.149, 19.208], [-8.146, 9.123, 20.664], [-8.917, 5.809, 20.679], [1.404, 3.426, 20.677], [-10.996, 8.291, 20.566], [-0.765, 5.597, 20.708], [-1.471, 2.691, 20.425], [-2.958, 7.692, 20.642], [-3.725, 4.983, 20.455], [-5.853, 7.024, 20.553]]}}], "notes_on_the_results": {"notes": ["at this strain the contact's ideal crystal is unstable, and distorts in the cell as it does in the bulk; the interface energy is rough, since a thin film needn't distort just as that bulk does, and each 0.03 eV an atom between them is worth about 0.3 J/m², or 32% of a typical 1 J/m²", "in its cell the two crystals have mixed, so the interface isn't abrupt: the barrier there is that of the mixed layer found, and not of the contact's own crystal and face, and the interface energy includes the heat of that reaction, as far as this thin cell and short search let it go", "the search could add or remove atoms at the chemical potentials given, as if from a reservoir, and the interface energy includes what that gained; had the two crystals been their only source, with pure elements left over, the same cells would give 1.26 J/m², or less if those elements reacted in turn"]}, "run_times": ["structure search with the learned potential PET-MAD, 3 runs (106 to 190 atoms): 339 to 548 s each on 16 vCPUs (Intel Xeon).", "r²SCAN relaxation in our DFT code (190 atoms): 3,377 s on 16 vCPUs (AMD EPYC).", "r²SCAN single point in our DFT code (190 atoms): 848 s on 16 vCPUs (Intel Xeon).", "relaxation of the strained bulk contact with the learned potential PET-MAD (2 atoms): 16 s on 4 vCPUs (Intel Xeon).", "relaxations of a shaken bulk supercell with the learned potential PET-MAD (72 atoms): 84 s on 16 vCPUs (AMD EPYC).", "r²SCAN relaxation of a bulk supercell of the contact in our DFT code (72 atoms): 1,687 s on 16 vCPUs (Intel Xeon).", "r²SCAN single point of a bulk supercell of the contact in our DFT code, 2 runs (72 atoms): 148 to 157 s each on 16 vCPUs (AMD EPYC).", "r²SCAN single points of the bulk references in our DFT code (2 atoms): 4 s on 16 vCPUs (AMD EPYC)."]}